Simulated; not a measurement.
{"formula": "Bi", "space_group": "Cmce", "property": "phonon-limited electrical resistivity", "method": {"name": "Harmonic phonons and their coupling to the electrons by linear response in PBEsol, with spin–orbit coupling, and then the Boltzmann equation, whose result our own script scales to the converged plasma energy", "program": "dft", "known_error": "In our tests on 16 heavy metals it gave 0.6 to 1.3 times the measured resistivities, and typically 0.85 times."}, "notes": ["The mesh of phonons stands for a supercell 11 Å wide. The electrons' smearing of 0.4 eV, with which the phonons were calculated, can hide a weak charge-density wave. For the sums over the Fermi surface, the phonons and their coupling were interpolated onto a much denser mesh.", "The resistivity that is given without an axis is the inverse of the conductivity's mean over directions, the mean free path is a mean too, and the plasma energy a root mean square.", "In our tests on 19 superconductors, which were without spin–orbit coupling, λ in PBEsol missed the value inferred from experiment by a factor of 1.4 on average.", "It's in PBEsol since we don't run r²SCAN's linear response with spin–orbit coupling."], "caution": "Some of these results are doubtful; see the notes after them.", "structure": {"cell": {"a": 11.598, "b": 6.644, "c": 6.58}, "sites": [["Bi", "8d", 0.1999, 0, 0], ["Bi", "8f", 0, 0.1873, 0.3422]], "relaxed_in": "r²SCAN+rVV10", "starting_structure": "a calculated one from the Materials Project"}, "values": {"resistivity_300K_microohm_cm": 170, "resistivity_by_axis_300K_microohm_cm": {"a": 200, "b": 160, "c": 140}, "resistivity_rise_300K_percent_per_K": 0.34, "resistivity_77K_microohm_cm": 41, "resistivity_of_8nm_wire_along_best_of_three_axes_300K_microohm_cm": 160, "current_weighted_mean_free_path_300K_nm": 1.3, "drude_lifetime_300K_fs": 1.8, "electronic_thermal_conductivity_by_wiedemann_franz_300K_W_per_m_K": 4.4, "plasma_energy_eV": 4.1, "plasma_energy_by_axis_eV": {"a": 3.7, "b": 4.1, "c": 4.3}, "root_mean_square_fermi_speed_1e6_m_per_s": 0.59, "states_of_both_spins_at_fermi_level_per_eV_per_atom": 0.56, "electron_phonon_coupling_lambda": 2.27, "transport_electron_phonon_coupling": 2.25, "phonon_energy_below_which_half_of_the_transport_coupling_lies_meV": 3.7, "phonon_energy_below_which_half_of_the_resistivity_at_77K_lies_meV": 3.6}, "measured": ["Measured on Bi (amorphous): electron–phonon coupling constant 2.46 (tunnelling).", "Measured on Bi (amorphous): electron–phonon coupling constant 2.2.", "Measured on Bi (R-3m): resistivity 119 μΩ cm (compact bulk metal).", "Measured on Bi (trigonal, R-3m): resistivity 107 μΩ cm (single crystal, in the basal plane, 273 K).", "Measured on Bi (R-3m): resistivity 130 μΩ cm (along c, 298 K).", "Measured on Bi (R-3m): resistivity 120 μΩ cm (refined metal).", "Measured on Bi (R-3m): resistivity 109 μΩ cm (in the basal plane, 298 K).", "Measured on Bi (trigonal, R-3m): resistivity 127 μΩ cm (single crystal, along c, 273 K)."], "ground_state": {"method": "r²SCAN+rVV10", "program": "dft", "energy_above_hull_meV_per_atom": 123, "magnetic_order": "none"}, "notes_on_the_results": {"notes": ["The values aren't for the structure given, but for the one to which it relaxes again in PBEsol without dispersion forces or spin–orbit coupling, where its volume is 2.7% smaller and its cell's proportions change by 4%.", "Half of λ_tr comes from phonons under 3.7 meV. Phonons this soft may be real, or too soft. In our test, r²SCAN gave Cd such phonons, and two to three times its measured resistivity.", "In μΩ cm, the resistivity is 1207 times the transport coupling, λ_tr, over the square of the plasma energy in eV, times 1.00 for how fully 300 K excites the phonons, and times 1.02 for the rest: the current favours the states that scatter least, and the bands change within kT of the Fermi level. The rise with temperature and the value at 77 K are by Ziman's formula, which at 77 K lay 10 to 80% above the full Boltzmann equation in our tests.", "The mean free path is so short that a real crystal's resistivity would begin to saturate, below the value given. The wire is a square one along c, the best of three directions at right angles, whose walls scatter every electron diffusely. Wires in other directions may differ: in our two tests on cubic metals, they gave up to 7% more in NiAl, and about twice as much in ReO₃.", "The mean free path isn't scaled to the converged plasma energy, and its convergence with the mesh for the Fermi surface wasn't checked. With an eighth of the points on the mesh for the Fermi surface, the resistivity comes out within 1%, and the wire's differs by under 1%. The full mesh's density of states is within 3% of the converged one. The phonons' own mesh wasn't refined. At q = (0.5, 0.5, 0), q = (0.5, 0.5, 0.5), q = (1, 0, 0) and q = (1, 0, 0.5) in the reciprocal axes of the cell that is given, where a distortion would double the primitive cell, the phonons are merely interpolated, so an instability there could be missed. Correcting the interpolated phonons on a finer mesh of k-points moves λ by an estimated 18%, so it is rougher than usual.", "Its λ is over 1.3, and one so large is often overstated. In our test, three compounds with one got about two to three times the λ that measurements give. The resistivity rises with λ.", "The remaining notes are on the crystal's structure and ground state.", "Started from a learned potential's guess instead, DFT relaxes the crystal into another form, with space group Fmmm and 33.08 Å³ per atom, which is 44 meV per atom lower.", "The crystal lies 123 meV per atom above another structure of this formula, a measured one (COD 9009658) in space group R-3m."]}, "run_times": {"this_property": ["PBEsol single point (8 atoms, 36 k-points): 3 s on 4 vCPUs (AMD EPYC).", "PBEsol relaxation (8 atoms, 144 k-points, 8 steps): 23 s on 4 vCPUs (Intel Xeon).", "PBEsol relaxation (8 atoms, 384 k-points, 7 steps): 30 s on 16 vCPUs (AMD EPYC).", "PBEsol+SOC DFPT electron–phonon coupling with its ground state, Boltzmann resistivity and Eliashberg equations (8 atoms, 162 k-points, 6-point q-mesh, 3,072-point fine k- and q-mesh): 46 min on 60 vCPUs (AMD EPYC).", "Together these used 46 vCPU-hours."]}}